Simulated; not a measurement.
{"formula": "Zr4C2SbSe", "space_group": "P-6m2", "property": "electron–phonon coupling and superconductivity", "method": {"name": "Harmonic phonons and their coupling to the electrons by linear response in r²SCAN, without spin–orbit coupling, and then the isotropic Eliashberg equations, with an assumed μ* of 0.13, the conventional value (arXiv:cond-mat/9604124), which we take at the phonons' root mean square energy", "program": "dft", "known_error": "In our tests on 39 superconductors it gave 0.3 to 5.5 times the measured transition temperature, and typically 1.3 times, on 20 its λ was typically 1.5 times the value inferred from experiment, and a few metals that hardly superconduct, or don't, got transitions of up to 12 K."}, "notes": ["The mesh of phonons stands for a supercell 13 Å wide. The electrons' smearing of 0.4 eV, with which the phonons were calculated, can hide a weak charge-density wave. For the sums over the Fermi surface, the phonons and their coupling were interpolated onto a much denser mesh.", "Our own script gets the gap at 0 K, which is Δ and not 2Δ, from the isotropic transition by Mitrović's fit, the coherence length from that gap, and the penetration depth from λ and the plasma energy, as means over directions for a crystal without defects."], "caution": "Some of these results are doubtful; see the notes after them.", "structure": {"cell": {"a": 3.471, "c": 13.253}, "sites": [["Zr", "2g", 0, 0, 0.353], ["Zr", "2h", "1/3", "2/3", 0.1702], ["C", "2i", "2/3", "1/3", 0.2622], ["Sb", "1a", 0, 0, 0], ["Se", "1d", "1/3", "2/3", 0.5]], "relaxed_in": "r²SCAN", "starting_structure": "a calculated one from the Open Quantum Materials Database"}, "values": {"electron_phonon_coupling_lambda": 0.57, "lambda_by_the_element_that_moves": {"Zr": 0.26, "C": 0.07, "Sb": 0.2, "Se": 0.05}, "three_lowest_branches_share_of_lambda_percent": 46, "most_strongly_coupled_share_of_the_zone_that_gives_half_of_lambda_percent": 35, "superconducting_temperature_K": 2.0, "superconducting_temperature_at_other_mu_star_K": {"0.10": 3.1, "0.16": 1.2}, "superconducting_temperature_anisotropic_K": 2.7, "superconducting_temperature_by_mcmillans_formula_K": 2.4, "superconducting_temperature_by_allen_and_dynes_formula_K": 2.5, "superconducting_gap_meV": 0.31, "gap_spread_percent": 83, "london_penetration_depth_nm": 66, "coherence_length_nm": 210, "sommerfeld_coefficient_with_phonon_enhancement_mJ_per_K2_per_mol_of_formula_units": 12, "states_of_both_spins_at_fermi_level_per_eV_per_atom": 0.4, "plasma_energy_eV": 3.8, "root_mean_square_fermi_speed_1e6_m_per_s": 0.49, "coupling_weighted_logarithmic_mean_phonon_energy_meV": 16, "coupling_weighted_root_mean_square_phonon_energy_meV": 26, "lambda_times_mean_square_phonon_energy_meV2": 390, "phonon_energy_below_which_half_of_lambda_lies_meV": 15, "highest_phonon_energy_meV": 66}, "ground_state": {"method": "r²SCAN", "program": "dft", "energy_above_hull_meV_per_atom": 8, "magnetic_order": "none"}, "notes_on_the_results": {"notes": ["The density of states is averaged over much less than 0.1 eV, and a mean over that range differs from it.", "The anisotropic transition temperature is from equations that let the gap vary over the Fermi surface, and follow the density of states away from the Fermi level. At a quarter of that temperature, the middle 90% of the states at the Fermi level have gaps of 0.18 to 0.48 meV, a spread of 83% of their mean.", "With an eighth of the points on the mesh for the Fermi surface, λ comes out 3% lower, and the transition 0.1 K lower. The full mesh's density of states is within 3% of the converged one. The phonons' own mesh wasn't refined. At q = (0, 0, 0.5) and q = (0.5, 0, 0.5) in the reciprocal axes of the cell that is given, where a distortion would double the primitive cell, the phonons are merely interpolated, so an instability there could be missed."]}, "run_times": {"this_property": ["r²SCAN single point, 2 runs (8 atoms): 11 s (98 k-points) and 30 s (784 k-points) on 4 vCPUs (Intel Xeon).", "r²SCAN relaxation (8 atoms, 363 k-points, 5 steps): 38 s on 4 vCPUs (Intel Xeon).", "r²SCAN DFPT electron–phonon coupling with its ground state, Boltzmann resistivity and Eliashberg equations (8 atoms, 432 k-points, 16-point q-mesh, 3,456-point fine k- and q-mesh): 7.1 min on 60 vCPUs (Intel Xeon).", "Together these used 7.2 vCPU-hours."]}}